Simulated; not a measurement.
{"material": "amorphous SiO₂/largely crystalline HfO₂ with an oxide layer of 75% V and 25% Sc", "family": "dipole layers between amorphous silica and largely crystalline hafnia", "design": {"dopant": "V", "codopant": "Sc", "share": 25}, "added_cations_1e14_per_cm2": {"Sc": 1.81, "V": 5.44}, "method": "Learned potentials made this structure. NEP89 quenched the two films, and PET-MAD relaxed them, and then, with every mass set to 25 u, melted the middle of the stack at 5000 K, held it at 3200 K for 4.5 ps, cooled it to 1400 K in 9 ps and then to 100 K, and relaxed it. r²SCAN at 500 eV (PAW, Γ point, dipole correction) then relaxed it for up to 12 steps, towards 0.12 eV/Å. Atoms tagged 0 stayed where the potentials put them, and those tagged 2 moved as one body. The undoped stacks' and crystalline oxides' values were calculated beforehand in the DFT code, with the same PAW files. A threshold shift is the vacuum step of a blank, which is the same stack with a layer of HfO₂, less this stack's.", "check_against_measurements": "This method missed its check: for six elements, differences between mean shifts were 0.32 V off, where 0.25 was allowed and predicting no change gives 0.44. That supports a large change's direction, and not its size. The other quantities are unchecked. Measured with Sc alone, in other stacks: −0.05 V for a whole film of its oxide, with fixed charge taken out (Adachi et al., ECS Transactions 11(4), 157, 2007). No measured shift was compared for V.", "limits": "There is no silicon channel, gate metal or fixed charge, and the layer was put at the interface by hand. The potentials have no explicit long-range electrostatics. PET-MAD's energies favour large dipoles more than r²SCAN's do, so it probably exaggerates differences between layers. The slab's free faces can set its gap. The melt's height is fixed by an assumed volume for each oxide, which the added thickness mostly repeats.", "note": "This is one small glass. Its step scatters from glass to glass by 0.6 to 1.2 V, depending on the layer, so only the mean of many is a prediction. A state's shares are as the DFT code divides it among the atoms, and another division would give other shares.", "zero_of_the_shifts": "The blank only adds HfO₂ to HfO₂, which should shift nothing, yet its vacuum step lies 0.26 ± 0.05 V from that of the stack with no layer, for an unknown cause. So the zero of these shifts is unsure by about that much, and those from the blank were mostly more negative than the measured ones. This layer's mean shift is negative from the blank and positive from the stack with no layer, so the calculation doesn't show which way it moves a threshold.", "threshold_shift_of_all_cells_V": {"mean": -0.127, "standard_error": 0.072, "cells": 121, "mean_from_the_stack_with_no_layer": 0.141}, "r2SCAN": {"vacuum_step_hafnia_less_silica_eV": -1.152, "slab_gap_eV": 2.109, "highest_filled_state_shares": {"O": 0.95, "Si": 0.0, "Hf": 0.04, "V": 0.01, "Sc": 0.0}, "lowest_empty_state_shares": {"O": 0.25, "Si": 0.01, "Hf": 0.01, "V": 0.72, "Sc": 0.01}, "threshold_shift_V": 0.236, "largest_force_left_eV_per_angstrom": 0.075, "dopants": {"Sc": {"effective_coordination_number": 5.6, "oxygen_bond_angstrom": 2.082, "share_of_its_oxygens_on_Si": 0.09, "share_of_its_oxygens_on_Hf": 0.82}, "V": {"effective_coordination_number": 3.91, "oxygen_bond_angstrom": 1.715, "share_of_its_oxygens_on_Si": 0.26, "share_of_its_oxygens_on_Hf": 0.52}}, "Si_O_Si_bridges": 44, "oxygens_on_one_Si": 8, "O_O_bonds": 0}, "structure_from_the_learned_potentials": {"cell_angstrom": [10.5, 10.5, 30.0], "elements": "O O O O O O O O O O Si O O Si O Si O Si Si Si O O Si O Si Si O O O O O O O O O Si Si Si Si O O O O Si Si Si Si O O O O O O Si O Si Si Si O Si Si O O O Si O O O O O O O O O Hf O O Hf O O O O Hf Hf O Hf Hf O O O O O O O Hf Hf Hf O O O Hf O O O O Hf O O O O O Hf Hf O O O O Hf O O O Hf Hf O O Hf Hf O O O Hf O Hf O O Hf Hf O Hf O Hf O O O O O O O V O O O O V Sc O O O V V O O O O Sc V O O V O", "tags": "11111101011001100110110011000111111010000000110010101101010001010100000021221212222211112112111112211221111222121222221121212211222221111121221111111111111111111111111111", "positions_angstrom": [[2.993, 9.667, 14.587], [4.394, 4.872, 12.539], [10.028, 10.275, 11.104], [1.621, 0.592, 9.874], [9.918, 5.283, 11.296], [0.054, 6.75, 13.527], [4.453, 9.65, 6.902], [7.304, 8.912, 12.072], [8.537, 1.467, 6.454], [8.102, 6.985, 10.668], [3.196, 4.665, 11.455], [7.376, 3.233, 5.141], [0.946, 4.693, 7.142], [5.007, 6.065, 13.458], [5.774, 0.115, 10.751], [6.876, 3.673, 9.064], [5.668, 2.308, 6.666], [6.327, 10.196, 12.217], [1.7, 2.18, 10.425], [7.638, 4.477, 6.182], [7.622, 4.563, 10.159], [6.965, 2.113, 9.53], [7.037, 1.801, 5.926], [3.736, 7.984, 8.961], [0.155, 0.827, 12.188], [0.138, 10.365, 9.602], [4.227, 7.091, 6.554], [0.634, 2.072, 6.734], [2.06, 8.692, 7.036], [9.706, 0.85, 13.473], [1.841, 5.247, 12.144], [3.65, 5.608, 10.177], [1.039, 7.921, 16.025], [3.95, 1.649, 13.68], [8.987, 7.738, 16.239], [10.15, 5.696, 7.166], [6.883, 7.418, 11.632], [1.544, 3.213, 7.472], [5.978, 0.838, 9.313], [6.539, 0.26, 5.549], [0.088, 8.867, 8.868], [5.784, 6.479, 8.531], [7.687, 3.846, 7.68], [4.573, 2.698, 7.792], [4.311, 8.805, 14.243], [4.624, 6.814, 9.648], [0.469, 8.68, 7.286], [9.09, 5.178, 6.041], [5.454, 7.456, 10.864], [5.279, 3.87, 8.706], [5.215, 9.716, 13.273], [10.352, 9.984, 6.51], [2.927, 3.075, 11.098], [8.244, 1.248, 13.984], [9.738, 0.863, 8.641], [0.312, 5.366, 12.644], [5.798, 6.813, 6.924], [8.842, 5.649, 10.147], [4.536, 1.378, 8.747], [9.944, 0.983, 7.04], [3.575, 8.362, 7.372], [2.915, 10.225, 21.3], [6.461, 5.6, 6.095], [0.394, 2.262, 11.418], [6.073, 9.755, 6.765], [4.04, 7.385, 13.475], [9.519, 5.755, 8.659], [6.605, 8.215, 6.613], [3.15, 3.108, 7.131], [6.627, 10.364, 8.181], [1.504, 2.949, 9.059], [10.481, 7.232, 6.769], [4.694, 1.304, 23.042], [0.128, 10.498, 16.936], [1.191, 8.025, 24.432], [1.189, 9.279, 22.848], [6.245, 2.343, 16.21], [6.44, 5.44, 23.331], [9.722, 2.775, 20.431], [1.194, 6.553, 23.044], [6.44, 4.066, 24.802], [8.187, 9.281, 22.849], [9.941, 5.442, 23.332], [4.693, 2.773, 24.433], [8.002, 0.435, 15.386], [1.368, 2.986, 20.417], [10.142, 8.838, 17.764], [3.19, 2.695, 21.051], [8.19, 6.556, 23.041], [1.875, 3.251, 18.299], [1.162, 1.096, 19.46], [1.194, 4.028, 22.852], [7.802, 7.382, 19.047], [4.646, 7.631, 18.862], [1.334, 1.478, 17.287], [0.803, 6.708, 20.179], [1.066, 9.812, 20.655], [2.943, 1.626, 24.859], [2.94, 4.067, 24.81], [10.19, 2.85, 16.257], [8.344, 4.208, 20.742], [9.936, 1.627, 24.859], [2.943, 6.877, 24.859], [1.794, 4.926, 20.03], [8.13, 1.643, 18.078], [8.524, 6.075, 17.62], [2.768, 6.063, 17.58], [6.44, 9.317, 24.807], [8.191, 1.309, 23.033], [4.691, 6.556, 23.04], [2.579, 7.536, 20.902], [9.938, 0.191, 23.332], [5.06, 3.33, 20.77], [6.44, 6.875, 24.858], [9.941, 6.877, 24.858], [4.697, 9.28, 22.847], [4.688, 4.028, 22.85], [2.94, 0.191, 23.332], [9.866, 0.255, 21.283], [8.897, 9.762, 19.089], [1.19, 1.304, 23.048], [4.234, 8.597, 20.818], [4.692, 8.025, 24.431], [10.077, 8.136, 20.991], [2.941, 9.318, 24.8], [8.191, 2.775, 24.428], [8.417, 1.127, 20.09], [6.415, 5.059, 21.212], [8.191, 4.033, 22.846], [6.446, 1.624, 24.856], [8.19, 8.025, 24.433], [9.939, 4.069, 24.803], [6.443, 0.188, 23.331], [4.997, 2.177, 19.01], [8.064, 4.704, 16.04], [4.518, 7.047, 17.008], [8.075, 8.646, 20.712], [4.915, 8.436, 15.705], [1.191, 2.777, 24.436], [7.063, 10.421, 20.961], [2.942, 5.439, 23.336], [9.936, 9.318, 24.804], [9.881, 5.466, 21.197], [6.162, 7.809, 21.01], [5.071, 5.58, 15.005], [8.263, 2.836, 14.328], [1.645, 0.484, 12.683], [4.166, 3.999, 17.121], [2.656, 0.844, 14.109], [4.594, 10.111, 19.544], [7.144, 0.935, 12.863], [10.426, 4.199, 13.734], [4.453, 4.821, 19.531], [9.456, 3.847, 15.203], [6.126, 6.331, 19.574], [6.044, 10.473, 17.402], [1.896, 1.722, 15.367], [6.193, 6.046, 17.373], [7.177, 1.107, 16.791], [10.372, 7.058, 15.296], [1.196, 8.702, 18.998], [10.359, 5.51, 15.98], [6.522, 6.462, 12.923], [7.852, 4.74, 18.913], [6.028, 4.347, 16.191], [3.125, 4.56, 18.294], [3.188, 0.668, 17.465], [10.26, 6.64, 18.429], [4.645, 0.688, 18.321], [7.016, 2.567, 20.698]]}, "structure_after_r2SCAN": {"cell_angstrom": [10.5, 10.5, 30.0], "elements": "O O O O O O O O O O Si O O Si O Si O Si Si Si O O Si O Si Si O O O O O O O O O Si Si Si Si O O O O Si Si Si Si O O O O O O Si O Si Si Si O Si Si O O O Si O O O O O O O O O Hf O O Hf O O O O Hf Hf O Hf Hf O O O O O O O Hf Hf Hf O O O Hf O O O O Hf O O O O O Hf Hf O O O O Hf O O O Hf Hf O O Hf Hf O O O Hf O Hf O O Hf Hf O Hf O Hf O O O O O O O V O O O O V Sc O O O V V O O O O Sc V O O V O", "tags": "11111101011001100110110011000111111010000000110010101101010001010100000021221212222211112112111112211221111222121222221121212211222221111121221111111111111111111111111111", "positions_angstrom": [[3.055, 9.642, 14.539], [4.443, 4.83, 12.491], [10.102, 10.261, 11.091], [1.666, 0.569, 9.801], [9.945, 5.164, 11.235], [0.094, 6.623, 13.41], [4.453, 9.65, 6.902], [7.345, 8.883, 12.024], [8.537, 1.467, 6.454], [8.149, 6.948, 10.686], [3.26, 4.607, 11.396], [7.376, 3.233, 5.141], [0.946, 4.693, 7.142], [5.026, 6.033, 13.414], [5.769, 0.089, 10.739], [6.876, 3.673, 9.064], [5.668, 2.308, 6.666], [6.358, 10.153, 12.188], [1.775, 2.142, 10.383], [7.638, 4.477, 6.182], [7.61, 4.558, 10.163], [6.963, 2.112, 9.53], [7.037, 1.801, 5.926], [3.736, 7.984, 8.961], [0.257, 0.813, 12.154], [0.164, 10.365, 9.579], [4.227, 7.091, 6.554], [0.634, 2.072, 6.734], [2.06, 8.692, 7.036], [9.807, 0.842, 13.426], [1.892, 5.162, 12.056], [3.68, 5.586, 10.142], [1.216, 7.737, 15.887], [4.093, 1.595, 13.622], [9.146, 7.582, 16.112], [10.15, 5.696, 7.166], [6.911, 7.388, 11.618], [1.544, 3.213, 7.472], [5.978, 0.838, 9.313], [6.539, 0.26, 5.549], [0.088, 8.867, 8.868], [5.784, 6.479, 8.531], [7.687, 3.846, 7.68], [4.573, 2.698, 7.792], [4.352, 8.74, 14.226], [4.631, 6.814, 9.642], [0.469, 8.68, 7.286], [9.09, 5.178, 6.041], [5.477, 7.432, 10.858], [5.279, 3.87, 8.706], [5.292, 9.646, 13.279], [10.352, 9.984, 6.51], [3.031, 3.014, 11.028], [8.321, 1.194, 13.896], [9.738, 0.863, 8.641], [0.368, 5.236, 12.555], [5.798, 6.813, 6.924], [8.856, 5.609, 10.141], [4.536, 1.378, 8.747], [9.944, 0.983, 7.04], [3.575, 8.362, 7.372], [3.177, 10.0, 21.139], [6.461, 5.6, 6.095], [0.48, 2.243, 11.381], [6.073, 9.755, 6.765], [4.053, 7.344, 13.418], [9.519, 5.755, 8.659], [6.605, 8.215, 6.613], [3.15, 3.108, 7.131], [6.627, 10.364, 8.181], [1.504, 2.949, 9.059], [10.481, 7.232, 6.769], [4.943, 1.001, 22.88], [0.278, 10.335, 16.797], [1.441, 7.722, 24.27], [1.438, 8.976, 22.687], [6.42, 2.233, 16.194], [6.689, 5.137, 23.169], [9.935, 2.483, 20.315], [1.443, 6.25, 22.882], [6.689, 3.763, 24.64], [8.437, 8.978, 22.687], [10.19, 5.139, 23.17], [4.942, 2.47, 24.271], [8.123, 0.333, 15.268], [1.582, 2.76, 20.349], [10.324, 8.664, 17.619], [3.414, 2.425, 20.893], [8.44, 6.253, 22.88], [2.003, 3.088, 18.215], [1.39, 0.869, 19.339], [1.444, 3.725, 22.69], [7.988, 7.155, 18.899], [4.842, 7.367, 18.756], [1.465, 1.314, 17.21], [1.025, 6.461, 19.991], [1.334, 9.535, 20.502], [3.192, 1.323, 24.697], [3.19, 3.764, 24.648], [10.256, 2.704, 16.155], [8.573, 3.941, 20.577], [10.186, 1.324, 24.697], [3.192, 6.574, 24.698], [2.083, 4.702, 19.994], [8.344, 1.415, 17.996], [8.706, 5.882, 17.49], [2.879, 5.9, 17.603], [6.69, 9.014, 24.645], [8.441, 1.006, 22.871], [4.94, 6.253, 22.878], [2.746, 7.411, 20.708], [10.188, -0.112, 23.17], [5.289, 3.062, 20.623], [6.689, 6.572, 24.696], [10.19, 6.574, 24.696], [4.946, 8.977, 22.685], [4.938, 3.725, 22.689], [3.19, -0.112, 23.17], [10.104, -0.059, 21.128], [9.063, 9.524, 18.954], [1.439, 1.001, 22.887], [4.471, 8.369, 20.64], [4.942, 7.722, 24.269], [10.3, 7.852, 20.815], [3.191, 9.015, 24.638], [8.44, 2.472, 24.266], [8.631, 0.857, 19.993], [6.663, 4.786, 21.059], [8.44, 3.73, 22.684], [6.695, 1.321, 24.694], [8.44, 7.722, 24.271], [10.189, 3.766, 24.641], [6.693, -0.115, 23.169], [5.17, 1.935, 18.854], [8.182, 4.616, 15.87], [4.64, 6.803, 16.894], [8.292, 8.376, 20.58], [4.924, 8.304, 15.68], [1.44, 2.474, 24.274], [7.257, 10.144, 20.861], [3.191, 5.136, 23.174], [10.185, 9.015, 24.642], [10.13, 5.168, 21.026], [6.392, 7.537, 20.875], [5.082, 5.531, 14.96], [8.296, 2.78, 14.217], [1.76, 0.473, 12.613], [4.32, 3.888, 17.017], [2.772, 0.821, 14.046], [4.743, 9.847, 19.3], [7.206, 0.886, 12.792], [10.54, 4.038, 13.622], [4.66, 4.584, 19.437], [9.563, 3.718, 15.088], [6.328, 6.073, 19.436], [6.204, 10.295, 17.215], [2.023, 1.708, 15.292], [6.353, 5.839, 17.246], [7.35, 0.962, 16.711], [10.511, 6.905, 15.178], [1.394, 8.499, 18.804], [10.502, 5.344, 15.841], [6.549, 6.439, 12.912], [8.083, 4.506, 18.752], [6.161, 4.208, 16.02], [3.279, 4.373, 18.239], [3.325, 0.507, 17.271], [10.454, 6.414, 18.279], [4.789, 0.476, 18.123], [7.228, 2.3, 20.542]]}, "run_times": ["melt and quench of 2 cells with the learned potential PET-MAD, 64 runs (170 atoms): 3,135 to 6,532 s each on 4 vCPUs (AMD EPYC).", "r²SCAN relaxation, 127 runs (170 atoms): 95 to 1,466 s each on 16 vCPUs (AMD EPYC, Intel Xeon).", "HSE06 single point, 4 runs (170 atoms): 606 to 835 s each on 16 vCPUs (AMD EPYC)."]}